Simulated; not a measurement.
{"formula": "C12H14N2O2S4", "space_group": "P2_1/c", "property": "refractive index and optical absorption", "method": {"name": "r²SCAN+rVV10 by independent particles, moved to HSE06's gap, without excitons, local fields, phonons or spin–orbit coupling", "program": "dft", "known_error": "In our tests on three crystals of molecules or rare-gas atoms the refractive index was 6 to 9% too high, partly because their relaxed cells are denser than the measured ones."}, "notes": ["Local fields, which are strong in a molecule or a molecular ion, would lower the index most along its bonds, and can halve the birefringence, though they hardly changed a carbonate's.", "The onsets rest on HSE06's gap, which is too narrow in such crystals, and leave out excitons, which lower a real edge and so take back much of that error, or reverse it. In our two tests, that gap lay 0.3 and 0.4 eV above the measured edge of absorption.", "Coordinates of k are in the reciprocal axes of the conventional cell."], "caution": "Some of these results are doubtful; see the notes after them.", "values": {"refractive_index_at_long_wavelengths": 2.03, "electronic_permittivity": 4.28, "refractive_index_at_589_nm": 2.67, "refractive_index_at_589_nm_by_polarisation": {"along b": 1.82, "at 29° from a": 1.89, "at 41° from c": 4.3}, "birefringence_at_long_wavelengths": 0.846, "birefringence_at_589_nm": 2.486, "abbe_number": null, "onset_of_direct_absorption_at_1_per_μm_eV": 2.05, "onset_above_band_gap_eV": 0.0, "onset_of_direct_absorption_at_10_per_μm_eV": 2.09, "direct_absorption_at_589_nm_per_μm": 11, "efficiency_of_an_ideal_solar_cell_0.5_μm_thick_by_direct_absorption_percent": 21.8}, "structure": {"cell": {"a": 13.511, "b": 7.837, "c": 6.993, "beta": 102.59}, "sites": [["C", "4e", 0.0181, 0.0774, 0.2667], ["C", "4e", 0.1228, -0.0021, 0.2932], ["C", "4e", 0.1932, 0.1117, 0.2069], ["C", "4e", 0.3333, 0.5497, 0.6087], ["C", "4e", 0.3626, 0.0745, 0.4189], ["C", "4e", 0.4609, 0.5049, 0.921], ["H", "4e", -0.0139, 0.1097, 0.1136], ["H", "4e", 0.0353, 0.4914, 0.1855], ["H", "4e", 0.021, 0.195, 0.3519], ["H", "4e", 0.1186, 0.627, 0.7219], ["H", "4e", 0.1557, -0.0236, 0.4488], ["H", "4e", 0.167, 0.1232, 0.0485], ["H", "4e", 0.1995, 0.2393, 0.2715], ["O", "4e", 0.3421, 0.157, 0.5528], ["N", "4e", 0.2958, 0.043, 0.2421], ["S", "4e", 0.2731, 0.6068, 0.3887], ["S", "4e", 0.4609, 0.6046, 0.7012]], "relaxed_in": "r²SCAN+rVV10", "starting_structure": "a measured one from the Crystallography Open Database"}, "ground_state": {"method": "r²SCAN+rVV10", "program": "dft", "energy_above_hull_meV_per_atom": 174, "magnetic_order": "none"}, "notes_on_the_results": {"notes": ["Every transition is moved up by 0.58 eV, which makes the least direct gap 2.05 eV, as in HSE06. That is also its band gap.", "The transition across r²SCAN+rVV10's least direct gap, at the zone-boundary point k = (0.5, 0, 0), is weak: its Kane energy 2|p|²/m is 0.76 eV, as a mean over polarisations. The first transition at that point whose mean Kane energy is 1 eV or more lies 0.38 eV higher. But absorption is strong just above that gap, so the transition across the least direct gap doesn't describe the edge.", "Some polarisation reaches 1 per μm at 2.05 eV, and at 2.42 eV all of them do, a spread of 0.37 eV. The first polarisation lies at 38° from c and the last at 29° from a, 86° apart.", "Up to 9 eV, the mean ε₂, smoothed by 0.1 eV, has 5 peaks, of which the lowest in energy and the most prominent are 7.2 at 2.5 eV, 2.1 at 5.1 eV, 1.5 at 5.7 eV and 3.8 at 7.3 eV.", "Light of 589 nm lies above the direct gap, so the index there is the real part of a complex one, which we haven't tested and which can change fast with the wavelength. The mean index rises by 0.0787 from 656 to 486 nm, for an Abbe number of 21.0, which doesn't count, since the crystal absorbs at or near those wavelengths.", "The mean indices, the absorption, its onsets and the efficiency are from n and k averaged over the three principal polarisations, whose permittivities are the eigenvalues of the complex tensor. The electronic permittivity is the mean of those eigenvalues in the static limit, and so needn't be the mean index squared. At 589 nm the three polarisations have indices of 1.82, 1.89 and 4.30, and coefficients 4πk/λ of 0.01, 0.12 and 32 per μm. The onsets that are given for single polarisations are for linear ones, which needn't be these. Where the polarisations differ much, a real film or powder can be far from their mean, depending on its grains' size and orientation.", "Sunlight (AM1.5G) offers 13.5 mA/cm² above the band gap of 2.05 eV, of which a film 500 nm thick on a mirror, with no reflection at its front, absorbs 13.5. With only the radiative loss of a perfect absorber with that gap, a film's efficiency would be 21.8%.", "The remaining notes are on the crystal's structure and ground state.", "Its volume ends 6% smaller than in the measured structure from which it began. The calculation leaves out thermal and zero-point expansion.", "In our tests on crystals of molecules, so narrow a gap in r²SCAN+rVV10 was typically 25 to 40% narrower than HSE06's, which may itself be too narrow."]}, "run_times": {"this_property": ["HSE06 single point with band energies (68 atoms, 16 k-points, bands at 5 k-points): 60 s on 32 vCPUs (Intel Xeon).", "r²SCAN+rVV10 single point with independent-particle optics (68 atoms, 24 k-points, 12-point k-mesh for the optics, 278 bands, k·p interpolation between the k-points): 83 s on 16 vCPUs (Intel Xeon).", "r²SCAN+rVV10 single point with independent-particle optics (68 atoms, 24 k-points, 1 k-point for the optics, 82 empty bands): 45 s on 16 vCPUs (Intel Xeon).", "Together these used 66 vCPU-minutes."]}}